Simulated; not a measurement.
{"formula": "NiRh5Zn2B2", "space_group": "P4/mbm", "property": "plasma frequency and Fermi velocity", "method": {"name": "r²SCAN", "program": "The DFT code and BoltzTraP2 26.3.1", "known_error": "In our tests on 28 metals, its plasma frequencies missed the measured ones by 13% in the median and were mostly too high, most of all in the magnets Fe and FeSn, at 1.7 and 2.6 times the measured."}, "notes": ["BoltzTraP2 interpolated the bands from 588 irreducible k-points. The sums over the Fermi surface are at 300 K, without spin–orbit coupling. The plasma frequency is Drude's, unscreened. All electrons are taken to have one mean free path λ, which isn't calculated. Correlations that make electrons heavier are left out.", "These are the figures of the magnetic order that is given, and can change much with that order.", "The remaining notes are on the crystal's structure and ground state.", "r²SCAN can give a metal moments that are too large, or that the real one lacks, and can choose the wrong order."], "structure": {"cell": {"a": 9.233, "c": 2.838}, "sites": [["Ni", "2a", 0, 0, 0], ["Rh", "2c", 0, 0.5, 0.5], ["Rh", "8j", 0.0729, 0.2125, 0.5], ["Zn", "4g", 0.1769, 0.6769, 0], ["B", "4g", 0.3719, 0.8719, 0]], "relaxed_in": "r²SCAN", "starting_structure": "a calculated one from the Alexandria database"}, "values": {"plasma_frequency_eV": 4.15, "rms_fermi_velocity_1e5_m_per_s": 4.69, "resistivity_times_mean_free_path_1e-16_ohm_m2": 14.8, "lowest_plasma_frequency_eV": 2.54, "highest_plasma_frequency_eV": 6.22, "resistivity_times_mean_free_path_along_best_axis_1e-16_ohm_m2": 7.02, "resistivity_times_mean_free_path_along_worst_axis_1e-16_ohm_m2": 33.3, "spin_polarisation_of_current_percent": 17}, "ground_state": {"method": "r²SCAN", "program": "dft", "energy_above_hull_meV_per_atom": 62, "magnetic_order": "ferromagnetic"}, "notes_on_the_results": {"notes": ["The plasma frequency is 2.54 eV in the ab plane and 6.22 along c, with a root mean square of 4.15.", "The resistivity times λ is 33.3 × 10⁻¹⁶ Ω m² in the ab plane and 7.02 along c, with a harmonic mean of 14.8.", "The mean plasma frequency is 3.17 eV for the majority spin and 2.67 eV for the minority spin, which add in squares. In these sums the two spins have 0.17 and 0.19 states per eV and atom, with root-mean-square velocities of 5.25 and 4.14 × 10⁵ m/s. With one relaxation time, the current's spin polarisation is 17%, in favour of the majority spin."]}, "run_times": {"this_property": ["r²SCAN single point with band energies, 8 runs (20 atoms, 352 k-points, spin-polarised): from 26 s (bands at 46 k-points) to 2.7 min (bands at 320 k-points) on 16 vCPUs, summing to 13 min.", "BoltzTraP2, band interpolation and Boltzmann transport, 4 runs (20 atoms, 32 bands): from 6 s (46 irreducible k-points) to 11 s (588 irreducible k-points) on 4 vCPUs (AMD EPYC), summing to 30 s.", "Together these used 3.5 vCPU-hours."]}}